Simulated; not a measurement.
{"formula": "NbSe3", "space_group": "P2_1/m", "property": "relaxed structure and ground state", "method": {"name": "vdW-DF3-opt2", "program": "VASP 6.6.1", "in_general": "The crystal is relaxed with density functional theory in VASP, a plane-wave PAW code, using vdW-DF3-opt2, a nonlocal van der Waals functional, with spin. DFT starts from a learned potential's guess (PET-MAD or PET-OMat) where that lies near the starting structure, and from the starting structure too where the guess goes far. A few collinear magnetic orders are tried wherever a moment survives, and the relaxation keeps the starting symmetry unless such an order lowers it. All this is at 0 K, for perfectly ordered crystals, without zero-point energy, spin–orbit coupling or a Hubbard U. VASP gives the energies, forces and stresses, and our own optimiser moves the atoms and the cell, with the stress corrected for the finite cutoff."}, "values": {"volume_Å3_per_atom": 21.47, "density_g_per_cm3": 6.38, "formation_energy_eV_per_atom": -0.71, "band_gap_eV": 0.0, "magnetic_order": "none"}, "structure": {"cell": {"a": 10.031, "b": 3.479, "c": 15.531, "beta": 108.09}, "sites": [["Nb", "2e", 0.0377, 0.25, 0.3822], ["Nb", "2e", 0.3306, 0.25, 0.0378], ["Nb", "2e", 0.3895, 0.25, 0.7076], ["Se", "2e", 0.1246, 0.25, 0.5676], ["Se", "2e", 0.4018, 0.25, 0.2238], ["Se", "2e", 0.4622, 0.25, 0.9054], ["Se", "2e", 0.5764, 0.25, 0.4121], ["Se", "2e", 0.75, 0.25, 0.5842], ["Se", "2e", 0.78, 0.25, 0.2512], ["Se", "2e", 0.8308, 0.25, 0.0785], ["Se", "2e", 0.843, 0.25, 0.9247], ["Se", "2e", 0.9341, 0.25, 0.7391]], "relaxed_in": "vdW-DF3-opt2", "starting_structure": "a measured one from the Crystallography Open Database", "before_relaxation": {"space_group": "P2_1/m", "cell": {"a": 10.009, "b": 3.48, "c": 15.497, "beta": 108.04}, "sites": [["Nb", "2e", 0.0347, 0.25, 0.3815], ["Nb", "2e", 0.3329, 0.25, 0.0387], ["Nb", "2e", 0.3897, 0.25, 0.7059], ["Se", "2e", 0.1244, 0.25, 0.5665], ["Se", "2e", 0.4029, 0.25, 0.2241], ["Se", "2e", 0.4613, 0.25, 0.9054], ["Se", "2e", 0.5775, 0.25, 0.4131], ["Se", "2e", 0.7533, 0.25, 0.5877], ["Se", "2e", 0.7785, 0.25, 0.2512], ["Se", "2e", 0.8312, 0.25, 0.0755], ["Se", "2e", 0.842, 0.25, 0.9246], ["Se", "2e", 0.9355, 0.25, 0.739]]}}, "measured": ["Measured at 145 K: a = 10.009 Å, b = 3.480 Å, c = 15.497 Å and β = 108.04° (Hodeau et al., Journal of Physics C Solid State Physics, 1978; COD 1009037). The relaxed volume is 0.4% larger. In the measured cell, the relaxed fractional coordinates put every atom within 0.06 Å of its measured place."], "notes_on_the_results": {"notes": ["Relaxed NbSe₃: space group P2_1/m, 24 atoms in the primitive cell, 21.47 Å³ per atom, 6.38 g/cm³", "Neighbours: Nb1 and Nb2 have 8 Se at 2.64 to 2.77 Å. Nb3 has 8 Se at 2.64 to 2.93 Å. Se1 and Se3 have 4 Nb at 2.64 to 2.93 Å. Se2 and Se6 have 3 Nb at 2.65 to 2.75 Å and 1 Se at 2.88 to 2.91 Å. Se4 and Se5 have 2 Nb at 2.64 to 2.67 Å and 2 Se at 2.54 to 2.91 Å. Se7 has 2 Se at 2.43 and 2.88 Å and 2 Nb at 2.66 Å. Se8 and Se9 have 1 Se at 2.43 to 2.54 Å and 2 Nb at 2.64 to 2.65 Å. The shortest Nb–Nb distance is 3.48 Å.", "The strongest bonds, judged by their lengths, form layers, and the shortest contact between those is Se–Se at 3.28 Å.", "DFT ends in this structure both from the starting structure and from a learned potential's guess.", "Formation energy: −0.710 eV per atom, from bcc Nb (space group Im-3m) and trigonal Se (space group P3_121).", "Magnetism: no moments. No lower state came from starting with parallel spins.", "Band gap (vdW-DF3-opt2): none, so it is a metal. The density of states at the Fermi level, averaged over about 0.1 eV, is 0.18 per eV per atom."]}, "run_times": {"this_calculation": ["The learned potential PET-MAD, first guess at the structure, which DFT may not use (24 atoms): 16 s on 4 vCPUs (AMD EPYC).", "VASP, vdW-DF3-opt2 single point, 4 runs (24 atoms, light settings): from 2.5 min (60 k-points) to 5.9 min (15 k-points, spin-polarised) on 32 vCPUs, summing to 16 min.", "The learned potential PET-OMat, finite-difference Hessian to precondition DFT's relaxation, 3 runs (24 atoms): 11 to 13 s each on 4 vCPUs (AMD EPYC), summing to 36 s.", "VASP, vdW-DF3-opt2 relaxation, 3 runs (24 atoms): from 6.0 min (18 k-points, 4 steps) to 23 min (36 k-points, 9 steps) on 32 vCPUs (AMD EPYC), summing to 43 min.", "VASP, vdW-DF3-opt2 single point with band energies (24 atoms, 84 k-points, bands at 88 k-points): 16 min on 32 vCPUs (AMD EPYC).", "Together these used 41 vCPU-hours."]}}